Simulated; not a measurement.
{"formula": "MgGa2O4", "space_group": "P4_122", "property": "point defect", "of": {"defect": "N on O's site", "site": ["O", "8d", 0.258, 0.4865, 0.9899]}, "method": {"name": "HSE06 supercell at one k-point, with the atoms held where r²SCAN left them after a search in PBEsol, and corrected for its size", "program": "VASP 6.6.1, with our DFT code for the band gap and the permittivities, and pydefect 0.10.1 for the correction"}, "notes": ["Charges from +1 to −1 were calculated, in a supercell of 112 atoms whose images lie 11.7 Å apart. There, at one mean-value k-point, away from Γ, VASP relaxed eleven defect structures with PBEsol, and then, with r²SCAN, the best at each charge that the defect held. A relaxation stops, often at its first step in the second functional, once it is predicted to gain under 4 meV more in the first or 8 meV in the second, and that gain is counted. One that runs out of steps may have up to 50 meV left. The size correction (after Kumagai and Oba) uses a static permittivity of 9.5 to 9.6 by axis. Of two sites it is on the one that is lowest at a charge of −1, by 0.53 eV in PBEsol. Its other charges were started only there, and on another site its levels may differ.", "Each charge's spin was chosen at a k-point that splits degenerate levels, and in PBEsol unless another came close there, so a higher one may be the true one. Only the nearest neighbours are listed, so longer bonds may be left out.", "The remaining notes are on the crystal's structure and ground state.", "The gap in r²SCAN is typically 20 to 30% too narrow, by our tests."], "caution": "Some of these results are doubtful; see the notes after them.", "values": {"host_band_gap_eV": 4.76, "stable_charges": [1, 0, -1], "transition_levels": [{"charges": "+1/0", "above_valence_band_eV": 1.21, "below_conduction_band_eV": 3.55}, {"charges": "0/-1", "above_valence_band_eV": 2.46, "below_conduction_band_eV": 2.29}]}, "structure": {"cell": {"a": 5.849, "c": 8.264}, "sites": [["Mg", "4a", 0, 0.2448, 0], ["Ga", "4b", 0.5, 0.2427, 0], ["Ga", "4c", 0.2533, 0.2533, 0.375], ["O", "8d", 0.0106, 0.2579, 0.751], ["O", "8d", 0.258, 0.4865, 0.9899]], "relaxed_in": "r²SCAN", "starting_structure": "a calculated one from the Open Quantum Materials Database"}, "ground_state": {"method": "r²SCAN", "program": "our DFT code", "energy_above_hull_meV_per_atom": 0, "magnetic_order": "none"}, "notes_on_the_results": {"notes": ["VASP then ran HSE06 on three of the defect's structures and on the perfect cell, with the atoms held. Those are the states that were stable in r²SCAN or might become so, and the hybrid hasn't tested any other charge. The valence-band top is the perfect cell's highest level, moved by r²SCAN's step from its k-point to the true top, and the gap of 4.8 eV is HSE06's by our DFT code.", "As the Fermi level rises through the gap, the defect's charge goes from +1 to 0, then −1. (+1/0) lies 1.21 eV above the valence-band top and 3.55 eV below the conduction-band bottom. (0/−1) lies 2.46 eV above the valence-band top and 2.29 eV below the conduction-band bottom.", "Counting from the valence-band top, the study from r²SCAN's energies, in the same gap, has (+1/0) at 1.28 eV; (0/−1) at 2.57 eV.", "At a charge of −1, it has 3 Ga at 1.84 to 1.91 Å and 1 Mg at 2.05 Å, where O had 3 Ga at 1.89 to 2.01 Å and 1 Mg at 2.07 Å. At a charge of 0, with one unpaired electron and 76% of the atoms' spin on one N, it has 3 Ga at 1.91 to 2.01 Å and 1 Mg at 2.21 Å, where O had 3 Ga at 1.89 to 2.01 Å and 1 Mg at 2.07 Å. At a charge of +1, with two unpaired electrons and 73% of the atoms' spin on one N, it has 3 Ga at 1.95 to 2.18 Å and 1 Mg at 2.28 Å, where O had 3 Ga at 1.89 to 2.01 Å and 1 Mg at 2.07 Å.", "HSE06 often makes so wide a gap too narrow, by a few tenths of an eV or, in the widest, by over 2 eV, so levels may lie further from one edge or both than is given, and one just inside the true gap may be missed."], "on_the_method": {"known_error": "Only two deep acceptors' levels were checked, which were 0.06 and 0.13 eV deeper than measured."}}, "run_times": {"this_property": ["Our DFT code, r²SCAN single point (28 atoms, 36 k-points): 18 s on 4 vCPUs (AMD EPYC).", "Our DFT code, HSE06 single point (28 atoms, 32 k-points): 75 s on 16 vCPUs (AMD EPYC).", "Our DFT code, r²SCAN single point with band energies (28 atoms, 64 k-points, bands at 4 k-points): 19 s on 4 vCPUs (Intel Xeon).", "Our DFT code, r²SCAN DFPT Γ-point phonons, permittivity and Born charges with their ground state (28 atoms, 36 k-points, further k-points of its own for the field's response): 76 s on 16 vCPUs (AMD EPYC).", "pydefect, finite-size charge corrections, 12 runs: 2 to 3 s each on 4 vCPUs (AMD EPYC), summing to 28 s.", "Its runs, timed or not, include those on the perfect crystal, and the semilocal search for the defect's structures."]}}